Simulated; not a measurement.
{"formula": "U2Ir2Sn", "space_group": "P4/mbm", "property": "Mössbauer parameters", "of": {"nucleus": "119Sn"}, "method": {"name": "r²SCAN", "program": "dft", "known_error": "In our tests its isomer shifts missed 27 measured ones by 0.12 mm/s on average, and its splittings were typically a quarter off, and too large for tin(II)."}, "notes": ["The parameters are for atoms at rest. Velocities are for the γ ray of 23.87 keV. The splitting has the sign of eQVzz, for the excited level's tabulated quadrupole moment Q of −132 mb (Stone, IAEA, INDC(NDS)-0833, 2021).", "The hyperfine field rests on the calculated magnetic order, leaves out its orbital and dipolar parts, and isn't given as a value. At Sb in Pd₂MnSb it was 15% too large (Phys. Rev. C 13, OSTI 7362589).", "The isomer shift is against CaSnO₃ or SnO₂, from the density at the nucleus by a straight line that is fitted to the measured shifts of 27 sites. How well it ranks similar crystals hasn't been tested.", "Spin–orbit coupling is left out, which can move the gradients at and beside U, Ir and Sn. In our tests it moved some heavy elements' by next to nothing, and Bi's in Bi₂Se₃ by over half.", "The gradients are those of the magnetic state, whose order, uneven filling of the orbitals or slight distortion can give a site a gradient or an asymmetry that the structure's symmetry forbids.", "A range runs over a site's atoms, which the magnetic state makes differ.", "The remaining notes are on the crystal's structure and ground state.", "A partly filled 5f shell has several states in r²SCAN, and a calculation can end in one that is up to 0.1 eV per atom above the lowest, with another gap and another ranking of the magnetic orders. In our tests, r²SCAN's volumes for metals with moments on uranium ran from 4% too small to 7% too large.", "DFT can miss strong correlation in the 5f bands of uranium, so the real states at the Fermi level may be quite different.", "r²SCAN can give a metal moments that are too large, or that the real one lacks, and can choose the wrong order."], "caution": "The crystal's structure or ground state is in some doubt; see the notes after the results.", "values": {"sites": {"Sn": {"isomer_shift_mm_per_s": {"from": 1.84, "to": 1.86}, "quadrupole_splitting_mm_per_s": {"from": -0.51, "to": -0.4}, "Vzz_1e21_V_per_m2": {"from": 4.8, "to": 6.19}, "asymmetry": 0, "Vzz_axis": "along c", "contact_hyperfine_field_T": null}}}, "structure": {"cell": {"a": 7.654, "c": 3.615}, "sites": [["U", "4g", 0.1697, 0.6697, 0], ["Ir", "4h", 0.3649, 0.8649, 0.5], ["Sn", "2b", 0, 0, 0.5]], "relaxed_in": "r²SCAN", "starting_structure": "a calculated one from the Materials Project"}, "ground_state": {"method": "r²SCAN", "program": "dft", "energy_above_hull_meV_per_atom": 21, "magnetic_order": "antiferromagnetic"}, "notes_on_the_results": {"notes": ["At Sn the calculation gives a contact hyperfine field of zero.", "By Löwdin's projections, Sn's valence shell holds 1.30 s and 2.59 p electrons, of which the p orbital along the axis of Vzz holds 0.82 electrons, and the two across it 0.88 each on average. These counts move charge from anions to cations, so they compare only between sites with like neighbours, and to about 0.03 electron. In our tests an imbalance of under 0.2 electron followed the gradient poorly. In a few test crystals an s electron was worth about +3.6 mm/s of shift, and a p electron −0.4.", "The remaining notes are on the crystal's structure and ground state.", "The ground state's moments on uranium are the spins alone, without the orbital moments that spin–orbit coupling brings. The real moments on uranium, and their order, may be quite different, and in many such metals they vanish.", "In its magnetic order, a distortion shifts atoms by up to 0.01 Å, which is averaged out in the structure that is given."]}, "run_times": {"this_property": ["r²SCAN single point with electric field gradients, 2 runs (20 atoms, spin-polarised): 2.0 min (256 k-points) and 2.5 min (500 k-points) on 16 vCPUs.", "r²SCAN single point (20 atoms, 256 k-points, spin-polarised): 2.5 min on 16 vCPUs (AMD EPYC).", "Together these used 1.9 vCPU-hours."]}}